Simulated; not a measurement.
{"formula": "ZrSnF6", "space_group": "P2/c", "property": "refractive index and optical absorption", "method": {"name": "r²SCAN+rVV10 by independent particles, moved to HSE06's gap, without excitons, local fields, phonons or spin–orbit coupling", "program": "dft", "known_error": "In our tests on 54 crystals with direct gaps over 1.2 eV, it missed the refractive index measured below the gap by 3% on average, while Abbe numbers were about a quarter too high, and absorption near the edge was often only half the measured."}, "notes": ["Local fields would lower the index and the absorption most for light polarised perpendicular to its layers. In our tests on four layered semiconductors, that index less the one within the layers was 0.2 to 0.6 too high, so a large birefringence may be half the real one, and a small one many times too small or of the wrong sign.", "The onsets rest on HSE06's gap, which is too narrow in such halides, and leave out excitons, which lower a real edge and so take back part of that error. In our tests on five, that gap lay from 1.5 eV under the measured edge of absorption to 0.3 above it.", "Coordinates of k are in the reciprocal axes of the conventional cell.", "The remaining notes are on the crystal's structure and ground state.", "The gap of a halide in r²SCAN+rVV10 is typically 25 to 35% too narrow, by our tests."], "caution": "The crystal's structure or ground state is in some doubt; see the notes after the results.", "values": {"refractive_index_at_long_wavelengths": 1.75, "electronic_permittivity": 3.06, "refractive_index_at_589_nm": 1.78, "refractive_index_at_589_nm_by_polarisation": {"along b": 1.75, "nearly perpendicular to the bc plane": 1.78, "at 7° from c": 1.81}, "birefringence_at_long_wavelengths": 0.052, "birefringence_at_589_nm": 0.062, "abbe_number": 34, "onset_of_direct_absorption_at_1_per_μm_eV": 5.03, "onset_above_band_gap_eV": 0.0, "onset_of_direct_absorption_at_10_per_μm_eV": 5.34, "direct_absorption_at_589_nm_per_μm": 0, "efficiency_of_an_ideal_solar_cell_0.5_μm_thick_by_direct_absorption_percent": 0.0}, "structure": {"cell": {"a": 6.614, "b": 5.127, "c": 7.319, "beta": 120.01}, "sites": [["Zr", "2e", 0, 0.0201, 0.25], ["Sn", "2f", 0.5, 0.5294, 0.25], ["F", "4g", 0.1074, 0.1955, 0.0262], ["F", "4g", 0.2351, 0.3075, 0.4157], ["F", "4g", 0.3083, 0.1689, 0.8099]], "relaxed_in": "r²SCAN+rVV10", "starting_structure": "a measured one from the Crystallography Open Database"}, "ground_state": {"method": "r²SCAN+rVV10", "program": "dft", "energy_above_hull_meV_per_atom": 0, "magnetic_order": "none"}, "notes_on_the_results": {"notes": ["Every transition is moved up by 0.78 eV, which makes the least direct gap 5.03 eV, as in HSE06. That is also its band gap.", "The transition across r²SCAN+rVV10's least direct gap, at the zone-boundary point k = (0.5, 0.5, 0), is allowed: its Kane energy 2|p|²/m is 2.0 eV, as a mean over polarisations.", "Some polarisation reaches 1 per μm at 5.03 eV, and at 5.44 eV all of them do, a spread of 0.42 eV.", "Up to 12 eV, the mean ε₂, smoothed, has peaks of 2.3 at 5.8 eV, 4.2 at 7.0 eV and 3.5 at 9.9 eV.", "The remaining notes are on the crystal's structure and ground state.", "Only estimates put some other structures of this formula higher, so one may still be lower. They rest partly on a stored DFT result in the DFT code's r²SCAN, shifted by a fit to the scale of the DFT code's r²SCAN+rVV10, and partly on a structure that a learned potential relaxed, and DFT didn't."]}, "run_times": {"this_property": ["HSE06 single point with band energies (16 atoms, 30 k-points, bands at 2 k-points): 59 s on 16 vCPUs (AMD EPYC).", "r²SCAN+rVV10 single point with independent-particle optics, 2 runs (16 atoms, 100 k-points): 32 s (1 k-point for the optics, 38 empty bands) and 6.4 min (58 empty bands) on 4 vCPUs.", "Together these used 44 vCPU-minutes."]}}